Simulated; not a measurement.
{"formula": "Tl3CdMn2F9", "space_group": "P-3m1", "property": "band gap", "method": {"name": "HSE06, without phonons or spin–orbit coupling, but for the values that name the coupling", "program": "dft", "known_error": "In our tests on 44 magnetic insulators of 3d metals, HSE06 missed the measured gap, mostly an edge of absorption, by 0.7 eV on average, and was usually too wide."}, "notes": ["Excitations within a partly filled d shell can absorb light far below this gap.", "That is with the moments along c, and is only an estimate, since a magnet's band edges may be other states in the two methods.", "The remaining notes are on the crystal's structure and ground state.", "r²SCAN+U can choose the wrong magnetic order, or give one to a crystal that really has none."], "caution": "The crystal's structure or ground state is in some doubt; see the notes after the results.", "structure": {"cell": {"a": 6.072, "c": 7.444}, "sites": [["Tl", "1a", 0, 0, 0], ["Tl", "2d", "1/3", "2/3", 0.3347], ["Cd", "1b", 0, 0, 0.5], ["Mn", "2d", "1/3", "2/3", 0.8407], ["F", "3e", 0.5, 0, 0], ["F", "6i", 0.1713, 0.8287, 0.674]], "relaxed_in": "r²SCAN+U (U = 1.7 eV on Mn)", "starting_structure": "a calculated one from the Alexandria database"}, "values": {"band_gap_eV": 3.93, "gap_type": "direct", "valence_top_at": "L", "conduction_bottom_at": "L", "least_direct_gap_eV": 3.93, "band_gap_with_spin_orbit_eV": 3.76, "sizes_of_the_largest_moments_within_atomic_spheres_μB": {"Mn": 4.26}}, "ground_state": {"method": "r²SCAN+U", "program": "dft", "energy_above_hull_meV_per_atom": 0, "band_gap_eV": 2.96, "band_gap_with_spin_orbit_eV": 2.79, "magnetic_order": "antiferromagnetic"}, "notes_on_the_results": {"notes": ["The gap with spin–orbit coupling is HSE06's, less the 0.17 eV that the coupling takes from the gap in r²SCAN+U on this structure.", "The remaining notes are on the crystal's structure and ground state.", "In rougher runs, whose k-points may differ, another magnetic order lies only 1.5 meV per Mn above the one that is given, and has a gap in r²SCAN+U that is about 0.4 eV narrower."]}, "run_times": {"this_property": ["HSE06 single point with band energies (15 atoms, 36 k-points, bands at 3 k-points, spin-polarised): 91 s on 16 vCPUs (Intel Xeon)."]}}